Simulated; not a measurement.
{"formula": "C4H2CsN3O4", "space_group": "P2_1/c", "property": "Bader charges", "method": {"name": "r²SCAN+rVV10, with Bader's analysis of the density", "program": "our DFT code", "known_error": "In our tests on over 100 crystals, our DFT code's and VASP's mean charges of an element differed by 0.01 e in the median, and by about 0.3 e at most, in perchlorates, where our DFT code's match a calculation with all the electrons."}, "notes": ["Sites are numbered by element in the order of the structure's list, and are given only where an element's atoms differ by 0.05 e or more.", "A Bader charge is not an oxidation state: in a salt it's usually smaller, and in an alloy it also counts how the atoms share the space.", "Our own script averages the atoms' charges, and gives any maximum of the density on a bond between two like atoms of a non-metal or metalloid to those atoms.", "The remaining notes are on the crystal's structure and ground state.", "The gap in r²SCAN+rVV10 is typically 20 to 30% too narrow, by our tests."], "caution": "The crystal's structure or ground state is in some doubt; see the notes after the results.", "structure": {"cell": {"a": 8.263, "b": 10.461, "c": 7.874, "beta": 95.53}, "sites": [["Cs", "4e", 0.1551, 0.1503, 0.3985], ["C", "4e", 0.1898, 0.505, 0.4324], ["C", "4e", 0.2362, 0.6374, 0.4802], ["C", "4e", 0.3595, 0.6843, 0.5966], ["C", "4e", 0.4863, 0.6251, 0.72], ["O", "4e", 0.0867, 0.0199, 0.8155], ["O", "4e", 0.2653, 0.0859, 0.0243], ["O", "4e", 0.4165, 0.1971, 0.699], ["O", "4e", 0.481, 0.5029, 0.7319], ["N", "4e", 0.1538, 0.7383, 0.4063], ["N", "4e", 0.2187, 0.6563, 0.9708], ["N", "4e", 0.3424, 0.6884, 0.0842], ["H", "4e", 0.4088, 0.6175, 0.1515], ["H", "4e", 0.3579, 0.0507, 0.112]], "relaxed_in": "r²SCAN+rVV10", "starting_structure": "a measured one from the Crystallography Open Database"}, "values": {"mean_charges_e": {"Cs": 0.91, "C": 1.12, "O": -1.26, "N": -0.53, "H": 0.61}, "charges_of_unlike_sites_e": {"C1": 1.73, "C2": 0.48, "C3": 0.46, "C4": 1.82, "N1": -0.63, "N2": -0.1, "N3": -0.85, "H1": 0.56, "H2": 0.66}, "mean_basin_volumes_Å3": {"Cs": 35.1, "C": 6.5, "O": 16.5, "N": 13.0, "H": 1.7}}, "ground_state": {"method": "r²SCAN+rVV10", "program": "our DFT code", "energy_above_hull_meV_per_atom": 174, "magnetic_order": "none"}, "notes_on_the_results": {"notes": ["The remaining notes are on the crystal's structure and ground state.", "Its volume ends 6% smaller than in the measured structure from which it began."]}, "run_times": {"this_property": ["Our DFT code, r²SCAN+rVV10 single point with Bader charges (56 atoms, 60 k-points): 36 s on 16 vCPUs (AMD EPYC)."]}}